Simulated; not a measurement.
{"formula": "B4C", "space_group": "Cm", "property": "the elastic constants, and the bulk, shear and Young's moduli", "method": {"name": "small strains, starting from the crystal as relaxed in LDA", "program": "our DFT code", "run_in": "LDA", "as_run": ["Our DFT code strained the relaxed crystal, in LDA."], "by_quantity": ["elastic constant C₁₁, elastic constant C₁₂, elastic constant C₁₃, elastic constant C₃₃, elastic constant C₄₄, elastic constant C₆₆: LDA; in the model cell's axes, which needn't be the real crystal's"], "in_general": "The cell is strained slightly along each independent direction, its atoms are relaxed, and the elastic constants are read from the stresses, in the ground state's own method and magnetic order. The moduli are Hill's means for a dense polycrystal at 0 K. They say how a perfect crystal gives at first, and nothing of when it yields or breaks. Our DFT code, VASP or ABINIT gives the forces and stresses, and our own scripts fit the constants to them. Outside our DFT code they also relax the atoms, and they correct VASP's stress for its cutoff.", "caveats": ["Real boron carbide has mostly B₁₁C icosahedra and C–B–C chains, and is rhombohedral because the C takes different places in different icosahedra. In this ordered monoclinic model it always takes the same."]}, "notes": ["Our DFT code strained the relaxed crystal, in LDA."], "values": {"bulk_modulus_in_GPa": 254, "shear_modulus_in_GPa": 203, "Young's_modulus_in_GPa": 482}, "structure": {"cell": {"a": 8.674, "b": 5.539, "c": 4.989, "beta": 118.7}, "sites": [["B", "2a", 0, 0, 0], ["B", "2a", 0.1845, 0, 0.6572], ["B", "2a", 0.3823, 0, 0.6307], ["B", "2a", 0.6931, 0, 0.8064], ["B", "4b", 0.0245, 0.1623, 0.3244], ["B", "4b", 0.1322, 0.2565, 0.1178], ["B", "4b", 0.25, 0.2543, 0.5139], ["B", "4b", 0.3556, 0.1607, 0.3028], ["C", "2a", 0.1962, 0, 0.995], ["C", "2a", 0.5713, 0, 0.9227], ["C", "2a", 0.8184, 0, 0.7002]], "relaxed_in": "LDA", "starting_structure": "a calculated one from the Materials Project"}, "notes_on_the_results": {"notes": ["Elastic constants in GPa (atoms relaxed under strains of about 1%, x along a and y in the plane of a and b): C₁₁ = 516, C₁₂ = 112, C₁₃ = 105, C₂₂ = 566, C₂₃ = 102, C₃₃ = 578, C₄₄ = 206, C₅₅ = 197, C₆₆ = 190, C₁₅ = −35.1, C₂₅ = 57.7, C₃₅ = 36.8, C₄₆ = 37.5.", "A polycrystal, by Hill's mean: bulk modulus 254 GPa, shear modulus 203 GPa, Young's modulus 482 GPa, Poisson's ratio 0.18."]}, "run_times": {"this_calculation": ["Our DFT code, LDA relaxation in a fixed cell for the elastic constants, 9 runs (15 atoms, 189 k-points): from 7 s to 68 s (both of those: 6 steps) on 16 vCPUs (Intel Xeon), summing to 3.0 min."]}}